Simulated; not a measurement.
{"formula": "MgZrTi", "space_group": "P4/nmm", "property": "magnetic ground state among collinear orders", "method": {"name": "r²SCAN", "program": "dft", "known_error": "On metals with no moment on V to Ni or in an f shell in our tests, it told rightly whether a magnet has a net moment or is an antiferromagnet in 4 of 7, gave moments to 7 of 18 that have no magnetic order, and made weak magnets' moments several times too large. Its competing phases and elements may have used any of our builds. Put on one zero, their energies agreed within 0.13 meV per atom in nine of ten, but about one magnetic run in fifty ended in another state."}, "values": {"magnetic_order": "none", "kind_of_order_is_decided_in_this_method": true, "net_moment_μB_per_formula_unit": 0.0}, "structure": {"origin_choice": 2, "cell": {"a": 3.023, "c": 13.718}, "sites": [["Mg", "2c", 0.25, 0.25, 0.0894], ["Zr", "2c", 0.25, 0.25, 0.7254], ["Ti", "2c", 0.25, 0.25, 0.4299]], "relaxed_in": "r²SCAN", "starting_structure": "a calculated one from the Alexandria database"}, "ground_state": {"method": "r²SCAN", "program": "dft", "energy_above_hull_meV_per_atom": 31}, "notes_on_the_results": {"notes": ["No lower state came from starting with parallel or opposed spins."]}}